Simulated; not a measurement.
{"formula": "NbFePd14", "space_group": "P4/mmm", "property": "plasma frequency and Fermi velocity", "method": {"name": "r²SCAN", "program": "The DFT code and BoltzTraP2 26.3.1", "known_error": "In our tests on 28 metals, its plasma frequencies missed the measured ones by 13% in the median and were mostly too high, most of all in the magnets Fe and FeSn, at 1.7 and 2.6 times the measured."}, "notes": ["BoltzTraP2 interpolated the bands from 3672 irreducible k-points. The sums over the Fermi surface are at 300 K, without spin–orbit coupling. The plasma frequency is Drude's, unscreened. All electrons are taken to have one mean free path λ, which isn't calculated. Correlations that make electrons heavier are left out.", "These are the figures of the magnetic order that is given, and can change much with that order.", "The remaining notes are on the crystal's structure and ground state.", "r²SCAN puts the magnetic metals Cr, Fe and Co too low in energy beside many of their compounds, so one that has been made can seem unstable, most of all where that element is among its competing phases.", "r²SCAN can give a metal moments that are too large, or that the real one lacks, and can choose the wrong order."], "values": {"plasma_frequency_eV": 3.9, "rms_fermi_velocity_1e5_m_per_s": 3.12, "resistivity_times_mean_free_path_1e-16_ohm_m2": 12.8, "lowest_plasma_frequency_eV": 3.47, "highest_plasma_frequency_eV": 4.09, "resistivity_times_mean_free_path_along_best_axis_1e-16_ohm_m2": 12.1, "resistivity_times_mean_free_path_along_worst_axis_1e-16_ohm_m2": 14.5, "spin_polarisation_of_current_percent": 4}, "structure": {"cell": {"a": 5.548, "c": 7.75}, "sites": [["Nb", "1a", 0, 0, 0], ["Fe", "1c", 0.5, 0.5, 0], ["Pd", "1b", 0, 0, 0.5], ["Pd", "1d", 0.5, 0.5, 0.5], ["Pd", "2e", 0, 0.5, 0.5], ["Pd", "2f", 0, 0.5, 0], ["Pd", "8r", 0.2503, 0.2503, 0.2422]], "relaxed_in": "r²SCAN", "starting_structure": "a calculated one from the Alexandria database"}, "ground_state": {"method": "r²SCAN", "program": "dft", "energy_above_hull_meV_per_atom": 37, "magnetic_order": "ferromagnetic"}, "notes_on_the_results": {"notes": ["The plasma frequency is 4.09 eV in the ab plane and 3.47 along c, with a root mean square of 3.90.", "The resistivity times λ is 12.1 × 10⁻¹⁶ Ω m² in the ab plane and 14.5 along c, with a harmonic mean of 12.8.", "The mean plasma frequency is 2.81 eV for the majority spin and 2.70 eV for the minority spin, which add in squares. In these sums the two spins have 0.37 and 0.52 states per eV and atom, with root-mean-square velocities of 3.49 and 2.83 × 10⁵ m/s. With one relaxation time, the current's spin polarisation is 4%, in favour of the majority spin."]}, "run_times": {"this_property": ["r²SCAN single point with band energies, 36 runs (16 atoms, 864 k-points, spin-polarised): from 58 s (bands at 160 k-points) to 2.8 min (bands at 263 k-points) on 16 vCPUs (Intel Xeon), summing to 68 min.", "BoltzTraP2, band interpolation and Boltzmann transport, 5 runs (16 atoms, 29 bands): from 5 s (40 irreducible k-points) to 35 s (1,404 irreducible k-points) on 4 vCPUs, summing to 70 s.", "BoltzTraP2, band interpolation and Boltzmann transport (16 atoms, 29 bands, 3,672 irreducible k-points): 81 s on 32 vCPUs (Intel Xeon).", "Together these used 19 vCPU-hours."]}}